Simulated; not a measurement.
{"formula": "CuNi3O4", "space_group": "Cmmm", "property": "magnetic ground state among collinear orders", "method": {"name": "r²SCAN+U (U = 2.4 eV on Ni)", "program": "dft", "known_error": "On oxides and halides with a U in our tests, it told rightly whether a magnet has a net moment or is an antiferromagnet in 158 of 184, missed measured ordered moments by 0.3 μB on average, and gave an order to 10 of 11 that really have none. Its competing phases and elements may have used one too. Put on one zero, their energies agreed within 0.13 meV per atom in nine of ten, but about one magnetic run in fifty ended in another state."}, "notes": ["The moments are spins alone, and a site's is that within a sphere whose radius is about 0.4 of its atom's shortest bond.", "A label such as Ni1 counts that element's sites, in the structure's order.", "r²SCAN binds monovalent Cu in oxides too weakly against divalent Cu and the metal, by about 0.1 eV for each Cu atom in our test against measurement. So it makes Cu₂O unstable against CuO and Cu, though the real one is stable."], "caution": "Some of these results are doubtful; see the notes after them.", "structure": {"cell": {"a": 5.825, "b": 8.785, "c": 2.901}, "sites": [["Cu", "2a", 0, 0, 0], ["Ni", "2b", 0.5, 0, 0], ["Ni", "4f", 0.25, 0.25, 0.5], ["O", "4h", 0.236, 0, 0.5], ["O", "4i", 0, 0.2718, 0]], "relaxed_in": "r²SCAN+U (U = 2.4 eV on Ni)", "starting_structure": "a calculated one from the Materials Project"}, "values": {"magnetic_order": "antiferromagnetic", "kind_of_order_is_decided_in_this_method": false, "net_moment_μB_per_formula_unit": 0.0, "site_moments_μB": {"Cu": [0.61, -0.61], "Ni1": [1.61, -1.61], "Ni2": [1.66, -1.66]}, "list_of_orders": [{"order": "the ground state's order (spins opposed in all of the Cu–Cu pairs at 2.90 Å, half of the Ni2–Ni2 pairs at 2.91 Å, none of the Cu–Ni1 pairs at 2.91 Å, half of the Cu–Ni2 pairs at 3.02 Å, all of the Cu–Ni1 pairs at 4.11 Å, all of the Ni2–Ni2 pairs at 4.11 Å and all of the Cu–Ni1 pairs at 4.42 Å)", "energy_meV_per_magnetic_atom": -50}, {"order": "spins opposed in none of the Cu–Cu pairs at 2.90 Å, half of the Ni2–Ni2 pairs at 2.91 Å, all of the Cu–Ni1 pairs at 2.91 Å, half of the Cu–Ni2 pairs at 3.02 Å, all of the Cu–Ni1 pairs at 4.11 Å, all of the Ni2–Ni2 pairs at 4.11 Å and all of the Cu–Ni1 pairs at 4.42 Å", "energy_meV_per_magnetic_atom": -50}, {"order": "spins opposed in all of the Cu–Cu pairs at 2.90 Å, half of the Ni2–Ni2 pairs at 2.91 Å, none of the Cu–Ni1 pairs at 2.91 Å, half of the Cu–Ni2 pairs at 3.02 Å, all of the Cu–Ni1 pairs at 4.11 Å, all of the Ni2–Ni2 pairs at 4.11 Å and none of the Cu–Ni1 pairs at 4.42 Å", "energy_meV_per_magnetic_atom": -38}, {"order": "Cu opposed to Ni (spins opposed in none of the Cu–Cu pairs at 2.90 Å, none of the Ni2–Ni2 pairs at 2.91 Å, all of the Cu–Ni1 pairs at 2.91 Å, all of the Cu–Ni2 pairs at 3.02 Å, all of the Cu–Ni1 pairs at 4.11 Å, none of the Ni2–Ni2 pairs at 4.11 Å and all of the Cu–Ni1 pairs at 4.42 Å)", "energy_meV_per_magnetic_atom": 0}]}, "ground_state": {"method": "r²SCAN+U", "program": "dft", "energy_above_hull_meV_per_atom": 48}, "notes_on_the_results": {"notes": ["By their coarse meshes of k-points, the list's energies can be several meV off.", "The magnetic order is undecided, since the lowest states are too close to rank with confidence. One of them has a net moment of 1.0 μB per formula unit, and the values are for another. Spins are opposed in all of the Cu–Cu pairs at 2.90 Å and in all of the Ni1–Ni1 pairs at 2.90 Å. The pairs that O bridges at over 140° are Cu–O–Ni at 4.11 Å (177°) and 4.39 Å (180°), all opposed; and Ni–O–Ni at 4.11 Å (169°) and 4.39 Å (176°), all opposed.", "This is the lowest state found from 16 collinear starts. The list's distances and energies, per Cu or Ni atom, are from rougher runs with fewer k-points, on the structure relaxed from parallel spins. With the two compared states relaxed and with the full k-points, this state lies 51 meV per Cu or Ni atom below the state that parallel spins led to. Some spins of a parallel start turned over by themselves, so there is no relaxed parallel state to compare with. The gap depends on the order: in r²SCAN+U and on the same k-points, another state, with a net moment of 1.0 μB per formula unit, has a gap that is 0.07 eV narrower. The list leaves out further states, from −38 up.", "The crystal has moments on Cu, which has no U, and in our tests on such compounds the gap in r²SCAN+U was typically a third of HSE06's."]}}